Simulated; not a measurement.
{"formula": "RhIrGa2", "space_group": "P4/mmm", "property": "plasma frequency and Fermi velocity", "method": {"name": "r²SCAN", "program": "The DFT code and BoltzTraP2 26.3.1", "known_error": "In our tests on 28 metals, its plasma frequencies missed the measured ones by 13% in the median and were mostly too high, most of all in the magnets Fe and FeSn, at 1.7 and 2.6 times the measured."}, "notes": ["BoltzTraP2 interpolated the bands from 828 irreducible k-points. The sums over the Fermi surface are at 300 K, without spin–orbit coupling. The plasma frequency is Drude's, unscreened. All electrons are taken to have one mean free path λ, which isn't calculated. Correlations that make electrons heavier are left out."], "values": {"plasma_frequency_eV": 5.27, "rms_fermi_velocity_1e5_m_per_s": 5.76, "resistivity_times_mean_free_path_1e-16_ohm_m2": 14.2, "lowest_plasma_frequency_eV": 5.21, "highest_plasma_frequency_eV": 5.29, "resistivity_times_mean_free_path_along_best_axis_1e-16_ohm_m2": 13.7, "resistivity_times_mean_free_path_along_worst_axis_1e-16_ohm_m2": 15.4}, "structure": {"cell": {"a": 4.279, "c": 2.993}, "sites": [["Rh", "1a", 0, 0, 0], ["Ir", "1c", 0.5, 0.5, 0], ["Ga", "2e", 0, 0.5, 0.5]], "relaxed_in": "r²SCAN", "starting_structure": "a calculated one from the Alexandria database"}, "ground_state": {"method": "r²SCAN", "program": "dft", "energy_above_hull_meV_per_atom": 4, "magnetic_order": "none"}, "notes_on_the_results": {"notes": ["The plasma frequency is 5.29 eV in the ab plane and 5.21 along c, with a root mean square of 5.27. On their own k-mesh, these sums have 0.44 states per eV and atom at the Fermi level.", "The resistivity times λ is 13.7 × 10⁻¹⁶ Ω m² in the ab plane and 15.4 along c, with a harmonic mean of 14.2."]}, "run_times": {"this_property": ["r²SCAN single point with band energies, 5 runs (4 atoms, 784 k-points): from 11 s to 21 s (both of those: bands at 320 k-points) on 4 vCPUs, summing to 74 s.", "BoltzTraP2, band interpolation and Boltzmann transport, 3 runs (4 atoms, 4 bands): from 8 s (135 irreducible k-points) to 13 s (828 irreducible k-points) on 4 vCPUs (AMD EPYC), summing to 30 s.", "Together these used 6.9 vCPU-minutes."]}}